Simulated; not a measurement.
{"formula": "Sr2ZrVO6", "space_group": "P-1", "property": "electric field gradients and quadrupole couplings", "method": {"name": "r²SCAN+U (U = 1 eV on V)", "program": "dft", "known_error": "In our tests on 74 crystals, none a known magnet or with a U, 83 quadrupole couplings lay typically 10% from the measured ones, but small ones can be far off, and in four salts with nearly degenerate d orbitals Fe's Mössbauer splittings were mostly 1.6 to 3 times too large."}, "notes": ["The gradients are for atoms at rest. Vzz is the tensor's principal value of largest size. A coupling is the size of eQVzz/h, for the isotope's tabulated quadrupole moment Q (Stone, IAEA, INDC(NDS)-0833, 2021). A site's number counts its element's sites in the structure's order.", "The gradients are those of the magnetic state, whose order, uneven filling of the orbitals or slight distortion can give a site a gradient or an asymmetry that the structure's symmetry forbids. Where it makes a site's atoms differ, the largest is given. An NQR line leaves out the hyperfine field of that order, which would split it.", "The remaining notes are on the crystal's structure and ground state.", "The crystal's structure is within 0.1 Å of space group C2/m.", "r²SCAN+U can choose the wrong magnetic order, or give one to a crystal that really has none.", "A U can give moments to a compound with one d electron that really has none, as it does the metal SrVO₃, and VO₂, whose ions really pair.", "With a U, an order of the d orbitals can distort a crystal far more than it really does."], "caution": "Some of these results are doubtful; see the notes after them.", "structure": {"cell": {"a": 5.59, "b": 5.599, "c": 5.637, "alpha": 119.17, "beta": 119.09, "gamma": 91.09}, "sites": [["Sr", "2i", 0.2512, 0.7506, 0.5016], ["Zr", "1a", 0, 0, 0], ["V", "1e", 0.5, 0.5, 0], ["O", "2i", 0.2234, 0.3024, 0.9963], ["O", "2i", 0.2581, 0.2577, 0.5115], ["O", "2i", 0.2957, 0.7832, 0.9998]], "relaxed_in": "r²SCAN+U (U = 1 eV on V)", "starting_structure": "a calculated one from the Materials Project"}, "values": {"sites": {"Sr": {"Vzz_1e21_V_per_m2": -3.21, "asymmetry": 0.56, "isotope": "87Sr", "quadrupole_coupling_size_MHz": 23.7, "highest_NQR_line_MHz": 3.84}, "Zr": {"Vzz_1e21_V_per_m2": 3.96, "asymmetry": 0.25, "isotope": "91Zr", "quadrupole_coupling_size_MHz": 16.9, "highest_NQR_line_MHz": 5.0}, "V": {"Vzz_1e21_V_per_m2": 5.78, "asymmetry": 0.16, "Vzz_axis": "at 14° to its shortest bond (to O)", "isotope": "51V", "quadrupole_coupling_size_MHz": 7.27, "highest_NQR_line_MHz": 1.55}, "O1": {"Vzz_1e21_V_per_m2": 1.11, "asymmetry": 0.4, "isotope": "17O", "quadrupole_coupling_size_MHz": 0.686, "highest_NQR_line_MHz": 0.2}, "O2": {"Vzz_1e21_V_per_m2": -1.78, "asymmetry": 0.87, "isotope": "17O", "quadrupole_coupling_size_MHz": 1.1, "highest_NQR_line_MHz": 0.298}, "O3": {"Vzz_1e21_V_per_m2": 2.21, "asymmetry": 0.61, "isotope": "17O", "quadrupole_coupling_size_MHz": 1.37, "highest_NQR_line_MHz": 0.385}}}, "ground_state": {"method": "r²SCAN+U", "program": "dft", "energy_above_hull_meV_per_atom": 21, "magnetic_order": "antiferromagnetic"}, "notes_on_the_results": {"notes": ["By Löwdin's projections, V's d orbitals hold 3.12 electrons, and dxy + dx²−y² − (dxz + dyz)/2 − dz² is +0.61, with z along the axis of Vzz. These counts move charge from anions to cations, so they compare only between sites with like neighbours, and to about 0.03 electron. A positive imbalance makes Vzz more positive, but uneven p orbitals, which aren't counted, often outweigh it.", "Where the asymmetry is near 1, Vzz's sign and axis say little.", "The remaining notes are on the crystal's structure and ground state.", "The crystal's relaxation began in space group Fm-3m with 10 atoms in the primitive cell, and didn't keep that symmetry.", "The electrons with a U may settle in several states, and this is the lowest that a search found in this cell."]}, "run_times": {"this_property": ["r²SCAN+U single point with electric field gradients (20 atoms, 192 k-points, spin-polarised): 87 s on 16 vCPUs (AMD EPYC).", "r²SCAN+U single point (20 atoms, 192 k-points, spin-polarised): 79 s on 16 vCPUs (AMD EPYC).", "Together these used 44 vCPU-minutes."]}}